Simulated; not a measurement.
{"formula": "VCr3Al2C2", "space_group": "P3m1", "property": "surface energy and work function", "of": {"face": "(0 0 0 1)", "terminations": ["Al, with Cr at 2.12 Å, C at 3.21 Å, Cr at 4.30 Å, Al at 6.40 Å and Cr at 8.51 Å beneath it as cut", "V, with C at 1.13 Å beneath it as cut"]}, "method": {"name": "r²SCAN on a slab", "program": "dft", "known_error": "In our r²SCAN tests on four faces of Fe and Ni, work functions were 0.25 to 1.0 eV too low, and Fe's mean surface energy matched measurement; other magnets' are untested."}, "notes": ["The slab was started in the crystal's magnetic order, and no other was tried at the face.", "The surface stress is rough: in our test on one face of a metal, it went from 0.8 to 1.9 N/m with the mesh and the thickness.", "The moments are sizes, for each element's outermost atoms, however deep those lie. Each is within a sphere whose radius is about 0.4 of its atom's shortest bond, so a change in that bond at the face changes the value by that alone.", "The cut breaks 42.3 V–Al (2.72 Å) bonds per nm², for the two new faces together.", "The slab's two sides differ, so its energy and stress are their means, and any pair of numbers is in the order of the terminations.", "The slab is bare and stoichiometric. A learned potential (PET-OMat) chose its cut and starting positions, from which r²SCAN relaxed it, with its middle held. A reconstruction may have been missed, and no other thickness was tried.", "The remaining notes are on the crystal's structure and ground state.", "r²SCAN puts the magnetic metals Cr, Fe and Co too low in energy beside many of their compounds, so one that has been made can seem unstable, most of all where that element is among its competing phases.", "r²SCAN can give a metal moments that are too large, or that the real one lacks, and can choose the wrong order."], "caution": "The crystal's structure or ground state is in some doubt; see the notes after the results.", "values": {"mean_surface_energy_J_per_m2": 2.5, "work_function_eV": [4.33, 4.58], "mean_tensile_surface_stress_averaged_over_directions_N_per_m": 0.8, "outer_atoms_move_out_from_slab_middle_A": [{"Al": -0.01}, {"V": -0.06}], "moment_within_spheres_of_topmost_atoms_μB": [{"Cr": 1.32}, {"Cr": 1.34}], "their_moment_within_spheres_in_the_crystal_μB": [{"Cr": 1.31}, {"Cr": 1.47}]}, "structure": {"cell": {"a": 2.863, "c": 12.908}, "sites": [["V", "1a", 0, 0, 0], ["Cr", "1a", 0, 0, 0.3313], ["Cr", "1b", "1/3", "2/3", 0.5006], ["Cr", "1b", "1/3", "2/3", 0.8268], ["Al", "1a", 0, 0, 0.6627], ["Al", "1b", "1/3", "2/3", 0.1673], ["C", "1c", "2/3", "1/3", 0.4157], ["C", "1c", "2/3", "1/3", 0.9124]], "relaxed_in": "r²SCAN", "starting_structure": "a calculated one, made by putting other elements into a structure from the Materials Project or the Crystallography Open Database and relaxing it with the learned potential PET-OMat", "slab": {"atoms": 16, "thickness_A": 12.9, "surface_cell": {"a": 2.86, "b": 4.96, "gamma": 90.0}}}, "ground_state": {"method": "r²SCAN", "program": "dft", "energy_above_hull_meV_per_atom": 48, "magnetic_order": "antiferromagnetic"}, "notes_on_the_results": {"notes": ["The remaining notes are on the crystal's structure and ground state.", "In its magnetic order, a distortion strains the crystal by up to 0.3% and shifts atoms by up to 0.04 Å, which is averaged out in the structure that is given."]}, "run_times": {"this_property": ["The learned potential PET-OMat, first guess at the structure, which DFT may not use (16 atoms): 11 s on 4 vCPUs (AMD EPYC).", "The learned potential PET-OMat, screening and relaxations of candidate slabs, 4 runs: from 40 s (at most 96 atoms, 1 face) to 3.7 min (at most 96 atoms, 10 faces) on 16 vCPUs, summing to 8.2 min.", "r²SCAN relaxation in a fixed cell, 3 runs (spin-polarised, cell with vacuum): from 94 s (16 atoms, 104 k-points, 4 steps) to 9.8 min (80 atoms, 21 k-points, 6 steps) on 16 vCPUs (Intel Xeon), summing to 18 min.", "r²SCAN single point, 6 runs (spin-polarised): from 65 s (16 atoms, 209 k-points, cell with vacuum) to 16 min (80 atoms, 50 k-points, cell with vacuum) on 16 vCPUs (Intel Xeon), summing to 36 min.", "Together these used 16 vCPU-hours.", "These runs were for 3 cuts of its faces together."]}}